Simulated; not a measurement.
{"formula": "SrGa3Sn", "space_group": "Imm2", "property": "orbital make-up of the electronic states", "method": {"name": "r²SCAN, with Löwdin's projections of the states", "program": "our DFT code", "known_error": "In our tests on 61 crystals, our DFT code and VASP agreed within 0.05 eV on a centre and 1 point on a share nine times in ten, but another choice of orbitals often changes a share by 10 to 60% of itself, and typically moves a centre by 0.1 eV, or by 0.3 for an early metal's d and 0.7 for a metal's p."}, "notes": ["Our DFT code projects the states on free atoms' orbitals, made orthogonal by Löwdin's method, and our own script averages over energy, so counts and shares are approximate.", "A shell's centre is the mean energy of the middle 80% of its filled states, over all its element's atoms, and its marks are the means around their 10% and 90% points. Its count includes its share of the bonds, so a formally empty shell has one too.", "Energies are from the Fermi level, and states are counted down to −17 eV. A shell may have gaps between its marks, so its centre is a mean and needn't be a level. Weight in a distant band can pull a mark far out, and the centre too.", "Densities of states are of both spins, and are converged to about 5%, except beside narrow peaks and in dips. Those at the Fermi level are averaged over about 0.1 eV, so beside a steep edge they take in its tail.", "The rest of the states lies in shells that aren't named, such as most elements' outer s, or in no orbital, as between the atoms. Most metals' empty p shells aren't projected on, so their neighbours' counts and shares take in part of that weight.", "The empty d shell of Sr is projected on for the shares, and not for the counts.", "The d shell of Sr is wide enough to take in part of the neighbours' states, so its weight at the Fermi level can be too high.", "These states are calculated without spin–orbit coupling, which would split Sn 5p.", "The remaining notes are on the crystal's structure and ground state.", "r²SCAN puts grey tin, the reference for Sn, about 0.1 eV per atom too far below white tin, the metal (against the real difference in Mehl et al., arXiv:2010.07168). So a metal's formation energy can be about 0.1 eV too high for each Sn atom, as our fit to measured intermetallics also finds, with a wide scatter. That changes its energy above the hull only where elemental Sn is a competing phase."], "values": {"filled_shells": {"Ga 4s": {"electrons_per_atom": 1.2, "centre_eV": -6.41, "lower_mark_eV": -10.0, "upper_mark_eV": -1.8}, "Ga 4p": {"electrons_per_atom": 2.2, "centre_eV": -3.59, "lower_mark_eV": -8.6, "upper_mark_eV": -0.8}, "Sn 5s": {"electrons_per_atom": 1.3, "centre_eV": -7.95, "lower_mark_eV": -10.3, "upper_mark_eV": -3.6}, "Sn 5p": {"electrons_per_atom": 2.9, "centre_eV": -3.3, "lower_mark_eV": -7.3, "upper_mark_eV": -1.0}}, "states_at_the_fermi_level_per_eV_per_atom": 0.24, "mean_states_per_eV_per_atom_in_ranges_from_the_fermi_level": {"−1.5 to 0 eV": 0.31, "−0.3 to 0 eV": 0.25, "0 to 0.3 eV": 0.25, "0 to 1.5 eV": 0.42}, "shares_at_the_fermi_level_percent": {"Ga 4p": 48, "Ga 4s": 18, "Sn 5p": 13, "Sr 4d": 13, "Sn 5s": 2, "the rest": 5}, "states_at_the_fermi_level_per_eV_per_atom_of_its_element": {"Sr 4d": 0.15, "Ga 4s": 0.072, "Ga 4p": 0.19, "Sn 5s": 0.028, "Sn 5p": 0.16}}, "structure": {"cell": {"a": 4.559, "b": 4.924, "c": 10.602}, "sites": [["Sr", "2a", 0, 0, 0], ["Ga", "2a", 0, 0, 0.3645], ["Ga", "2b", 0, 0.5, 0.2664], ["Ga", "2b", 0, 0.5, 0.7503], ["Sn", "2a", 0, 0, 0.6185]], "relaxed_in": "r²SCAN", "starting_structure": "a calculated one from the Alexandria database"}, "ground_state": {"method": "r²SCAN", "program": "our DFT code", "energy_above_hull_meV_per_atom": 58, "magnetic_order": "none"}, "notes_on_the_results": {"notes": ["Within 1.5 eV of the Fermi level the density of states, per eV and atom and averaged over about 0.1 eV, is highest (0.63) at +0.95 eV. Within 1.5 eV of the Fermi level it is lowest (0.24) at the Fermi level."]}, "run_times": {"this_property": ["Our DFT code, r²SCAN single point with density of states, 2 runs (5 atoms, 9×9×9 k-mesh, 16×16×16 k-mesh for the density of states): 29 to 31 s each on 16 vCPUs (AMD EPYC).", "Of these, the runs added for the analysis of the shells (methods run: r²SCAN) used 8.3 vCPU-minutes.", "Of these, the runs added for the analysis of the Fermi level (methods run: r²SCAN) used 7.7 vCPU-minutes.", "A calculation may also rest on runs that weren't added for it."]}}